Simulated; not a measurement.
{"formula": "TlNiMnSe3", "space_group": "P2_1/m", "property": "Bader charges", "method": {"name": "r²SCAN, with Bader's analysis of the density", "program": "our DFT code", "known_error": "In our tests on over 100 crystals, our DFT code's and VASP's mean charges of an element differed by 0.01 e in the median, and by about 0.3 e at most, in perchlorates, where our DFT code's match a calculation with all the electrons."}, "notes": ["Sites are numbered by element in the order of the structure's list, and are given only where an element's atoms differ by 0.05 e or more.", "A Bader charge is not an oxidation state: in a salt it's usually smaller, and in an alloy it also counts how the atoms share the space.", "Our own script averages the atoms' charges, and gives any maximum of the density on a bond between two like atoms of a non-metal or metalloid to those atoms.", "Electrons between the atoms, as in an electride, count as an atom's unless the density has a maximum there.", "The values leave out spin–orbit coupling.", "The remaining notes are on the crystal's structure and ground state.", "Without a U, r²SCAN can turn an insulating sulfide or selenide with moments into a metal, as r²SCAN did GaV₄S₈ in our tests, though most such metals had no gap in HSE06 either.", "r²SCAN can give a metal moments that are too large, or that the real one lacks, and can choose the wrong order."], "values": {"mean_charges_e": {"Tl": 0.58, "Ni": 0.43, "Mn": 1.18, "Se": -0.73}, "charges_of_unlike_sites_e": {"Se1": -0.79, "Se2": -0.66, "Se3": -0.73}, "mean_basin_volumes_Å3": {"Tl": 30.4, "Ni": 12.4, "Mn": 11.0, "Se": 28.7}}, "structure": {"cell": {"a": 7.859, "b": 3.712, "c": 10.328, "beta": 111.88}, "sites": [["Tl", "2e", 0.0186, 0.25, 0.2974], ["Ni", "2e", 0.5195, 0.25, 0.5911], ["Mn", "2e", 0.477, 0.25, 0.1549], ["Se", "2e", 0.3208, 0.25, 0.8809], ["Se", "2e", 0.6724, 0.25, 0.4279], ["Se", "2e", 0.7294, 0.25, 0.8238]], "relaxed_in": "r²SCAN", "starting_structure": "a calculated one from the Open Quantum Materials Database"}, "ground_state": {"method": "r²SCAN", "program": "our DFT code", "energy_above_hull_meV_per_atom": 65, "magnetic_order": "ferrimagnetic"}, "run_times": {"this_property": ["Our DFT code, r²SCAN single point with Bader charges (12 atoms, 336 k-points, spin-polarised): 65 s on 16 vCPUs (AMD EPYC)."]}}